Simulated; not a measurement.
{"formula": "LaAuIn", "space_group": "Pnma", "property": "relaxed structure and formation energy", "method": {"name": "r²SCAN", "program": "our DFT code", "known_error": "On alloys and other crystals with few anions or none in our tests, it missed measured formation enthalpies by 0.05 eV per atom and volumes by 1.5% on average. Its competing phases and elements may have used any of our builds. Put on one zero, their energies agreed within 0.13 meV per atom in nine of ten, but about one magnetic run in fifty ended in another state."}, "notes": ["A learned potential took the relaxation's first steps, and DFT finished it. No distortion of lower symmetry was looked for, except any that an order of spins or orbitals brings, so the crystal may be unstable against one.", "The values with spin–orbit coupling rest on a further run, with no atom moved. All the others leave it out. In our tests on six compounds, our DFT code and VASP differed by 0.01 eV per atom on average in the coupling's effect on the formation energy.", "The hull is built from a list of measured and predicted phases of these elements, in the same method. Most of those were relaxed by a learned potential and then loosely by DFT, which in a few left the potential's cell as it was.", "In our tests the cohesive energies of 22 transition metals missed by 0.4 eV per atom on average, and a compound carries its elements' errors in proportion.", "The states at the Fermi level are averaged over about 0.1 eV.", "The formation energy is relative to double hcp La, fcc Au and tetragonal In."], "structure": {"cell": {"a": 7.705, "b": 4.815, "c": 8.293}, "sites": [["La", "4c", 0.0116, 0.25, 0.2075], ["Au", "4c", 0.2873, 0.25, 0.9114], ["In", "4c", 0.1842, 0.25, 0.5826]], "relaxed_in": "r²SCAN", "before_relaxation": {"source": "a calculated one from the Alexandria database", "space_group": "Pnma", "cell": {"a": 7.705, "b": 4.845, "c": 8.336}, "sites": [["La", "4c", 0.0119, 0.25, 0.2048], ["Au", "4c", 0.2846, 0.25, 0.91], ["In", "4c", 0.1814, 0.25, 0.5817]]}}, "values": {"formation_energy_eV_per_atom": -0.832, "energy_above_hull_meV_per_atom": 33, "cohesive_energy_eV_per_atom": 4.08, "band_gap_eV": 0.0, "states_at_fermi_level_per_eV_per_atom": 0.77, "unenhanced_sommerfeld_coefficient_mJ_per_K2_per_mol_of_atoms": 1.82, "density_g_per_cm3": 9.73, "volume_Å3_per_atom": 25.64, "magnetic_order": "none", "formation_energy_with_spin_orbit_eV_per_atom": -0.857, "band_gap_with_spin_orbit_eV": 0.0, "states_at_fermi_level_with_spin_orbit_per_eV_per_atom": 0.76, "dimensions_of_bonding": 3, "is_polar": false, "nearest_neighbours_Å": {"Au–In": 2.8, "La–Au": 3.25}, "neighbours": {"La": "6 Au at 3.25 to 3.60 Å, 6 In at 3.33 to 3.52 Å and 2 La at 3.92 Å", "Au": "4 In (2 at 2.80, 1 at 2.84 and 1 at 3.06 Å) and 6 La at 3.25 to 3.60 Å", "In": "4 Au (2 at 2.80, 1 at 2.84 and 1 at 3.06 Å) and 6 La at 3.33 to 3.52 Å"}, "shortest_distances_of_other_pairs_Å": {"In–In": 3.97}, "lowest_mixture_of_other_formulas": [{"formula": "La2Au2In", "space_group": "P4/mbm", "share_of_atoms": 0.455, "formation_energy_eV_per_atom": -0.899, "structure_is_by_analogy": true}, {"formula": "La3Au2In4", "space_group": "C2/m", "share_of_atoms": 0.273, "formation_energy_eV_per_atom": -0.791, "structure_is_from": "Alexandria"}, {"formula": "La2Au3In4", "space_group": "P-62m", "share_of_atoms": 0.273, "formation_energy_eV_per_atom": -0.724, "structure_is_by_analogy": true}], "energy_above_that_mixture_meV_per_atom": -11}, "measured": ["Measured on LaInAu (P-62m): volume 24.79 Å³/atom (diffraction)."], "notes_on_the_results": {"notes": ["The crystal lies 33 meV per atom above another structure of this formula, a measured one (COD 1510189) in space group P-62m. That structure has a formation energy of −0.866 eV per atom and 25.4 Å³ per atom, and is listed with 9 atoms in its primitive cell. On its own mesh of k-points, that structure's gap is zero in r²SCAN.", "The relaxed crystal is itself among the listed phases, one built by analogy with a form of LaAuAl.", "No lower state came from starting with parallel or opposed spins."]}, "run_times": {"relaxation_and_ground_state": ["The learned potential PET-MAD, first guess at the structure, which DFT may not use (12 atoms): 17 s on 4 vCPUs (Intel Xeon).", "Our DFT code, r²SCAN single point, 8 runs (12 atoms): from 16 s (120 k-points, light settings) to 61 s (120 k-points, spin-polarised, light settings) on 4 vCPUs (Intel Xeon), summing to 4.8 min.", "Our DFT code, r²SCAN single point, 4 runs: from 13 s (12 atoms, 300 k-points) to 29 s (24 atoms, 64 k-points, spin-polarised, light settings) on 16 vCPUs (Intel Xeon), summing to 83 s.", "Our DFT code, r²SCAN relaxation (12 atoms, 128 k-points, 6 steps): 25 s on 16 vCPUs (Intel Xeon).", "Our DFT code, r²SCAN single point with band energies (12 atoms, 144 k-points, bands at 160 k-points): 21 s on 16 vCPUs (Intel Xeon).", "Our DFT code, r²SCAN single point with density of states (12 atoms, 72 k-points, 576-point k-mesh for the density of states): 15 s on 16 vCPUs (Intel Xeon).", "Our DFT code, r²SCAN+SOC single point with density of states (12 atoms, 72 k-points, 576-point k-mesh for the density of states): 46 s on 16 vCPUs (Intel Xeon).", "Together these used 71 vCPU-minutes."]}}